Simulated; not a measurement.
{"formula": "Sr2MgRhZn6", "space_group": "R-3m", "property": "Bader charges", "method": {"name": "r²SCAN, with Bader's analysis of the density", "program": "our DFT code", "known_error": "In our tests on over 100 crystals, our DFT code's and VASP's mean charges of an element differed by 0.01 e in the median, and by about 0.3 e at most, in perchlorates, where our DFT code's match a calculation with all the electrons."}, "notes": ["Sites are numbered by element in the order of the structure's list, and are given only where an element's atoms differ by 0.05 e or more.", "A Bader charge is not an oxidation state: in a salt it's usually smaller, and in an alloy it also counts how the atoms share the space.", "Our own script averages the atoms' charges, and gives any maximum of the density on a bond between two like atoms of a non-metal or metalloid to those atoms.", "Electrons between the atoms, as in an electride, count as an atom's unless the density has a maximum there."], "values": {"mean_charges_e": {"Sr": 1.35, "Mg": 1.36, "Rh": -1.23, "Zn": -0.47}, "charges_of_unlike_sites_e": {"Rh1": -1.04, "Rh2": -1.42, "Zn1": -0.43, "Zn2": -0.51}, "mean_basin_volumes_Å3": {"Sr": 21.5, "Mg": 8.9, "Rh": 23.9, "Zn": 23.4}}, "structure": {"cell": {"a": 6.52, "c": 35.25}, "sites": [["Sr", "6c", 0, 0, 0.104], ["Sr", "6c", 0, 0, 0.2777], ["Mg", "6c", 0, 0, 0.4268], ["Rh", "3a", 0, 0, 0], ["Rh", "3b", 0, 0, 0.5], ["Zn", "18h", 0.1286, 0.8714, 0.1904], ["Zn", "18h", 0.1348, 0.8652, 0.6391]], "relaxed_in": "r²SCAN", "starting_structure": "a calculated one from the Alexandria database"}, "ground_state": {"method": "r²SCAN", "program": "our DFT code", "energy_above_hull_meV_per_atom": 70, "magnetic_order": "none"}, "run_times": {"this_property": ["Our DFT code, r²SCAN single point with Bader charges (20 atoms, 256 k-points): 34 s on 16 vCPUs (Intel Xeon)."]}}